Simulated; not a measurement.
{"formula": "TaFeCoAl", "space_group": "F-43m", "property": "plasma frequency and Fermi velocity", "method": {"name": "r²SCAN", "program": "The DFT code and BoltzTraP2 26.3.1", "known_error": "In our tests on 28 metals, its plasma frequencies missed the measured ones by 13% in the median and were mostly too high, most of all in the magnets Fe and FeSn, at 1.7 and 2.6 times the measured."}, "notes": ["BoltzTraP2 interpolated the bands from 189 irreducible k-points. The sums over the Fermi surface are at 300 K, without spin–orbit coupling, averaged over magnetic domains. The plasma frequency is Drude's, unscreened. All electrons are taken to have one mean free path λ, which isn't calculated. Correlations that make electrons heavier are left out.", "These are the figures of the magnetic order that is given, and can change much with that order.", "The remaining notes are on the crystal's structure and ground state.", "r²SCAN puts the magnetic metals Cr, Fe and Co too low in energy beside many of their compounds, so one that has been made can seem unstable, most of all where that element is among its competing phases.", "r²SCAN can give a metal moments that are too large, or that the real one lacks, and can choose the wrong order."], "caution": "The crystal's structure or ground state is in some doubt; see the notes after the results.", "values": {"plasma_frequency_eV": 3.76, "rms_fermi_velocity_1e5_m_per_s": 5.23, "resistivity_times_mean_free_path_1e-16_ohm_m2": 18.5}, "structure": {"cell": {"a": 5.928}, "sites": [["Ta", "4a", 0, 0, 0], ["Fe", "4c", 0.25, 0.25, 0.25], ["Co", "4d", 0.75, 0.75, 0.75], ["Al", "4b", 0.5, 0.5, 0.5]], "relaxed_in": "r²SCAN", "starting_structure": "a calculated one from the Open Quantum Materials Database"}, "ground_state": {"method": "r²SCAN", "program": "dft", "energy_above_hull_meV_per_atom": 15, "magnetic_order": "antiferromagnetic"}, "notes_on_the_results": {"notes": ["On their own k-mesh, these sums have 0.26 states per eV and atom at the Fermi level.", "The remaining notes are on the crystal's structure and ground state.", "In its magnetic order, a distortion strains the crystal by up to 2.2%, which is averaged out in the structure that is given."]}, "run_times": {"this_property": ["r²SCAN single point with band energies, 3 runs (8 atoms, 864 k-points, spin-polarised): from 19 s (bands at 189 k-points) to 47 s (bands at 320 k-points) on 16 vCPUs, summing to 88 s.", "BoltzTraP2, band interpolation and Boltzmann transport, 2 runs (8 atoms, 8 bands): 5 s (84 irreducible k-points) and 5 s (189 irreducible k-points) on 4 vCPUs (Intel Xeon).", "Together these used 24 vCPU-minutes."]}}